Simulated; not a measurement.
{"formula": "KOH", "space_group": "P2_1/c", "property": "surface energy and band edges", "of": {"face": "(0 0 1)", "termination": "H, with O at 0.25 Å beneath it as cut"}, "method": {"name": "r²SCAN on a slab, with HSE06 for the band edges that are marked so", "program": "dft", "known_error": "In our tests on ten faces, ionisation energies were on average 0.4 eV off in HSE06 and 0.8 in r²SCAN, and up to 1.1 and 1.7 too low (MgO), and seven faces' affinities 0.3 and 0.4 eV off on average, and up to 0.9 and 1.2; the surface energy is untested."}, "notes": ["The band edges are the crystal's own, and leave out the face's states in the gap.", "The slab is bare and stoichiometric. A learned potential (PET-OMat) chose its cut and starting positions, from which r²SCAN relaxed it, with its middle held. A reconstruction may have been missed.", "The remaining notes are on the crystal's structure and ground state.", "The gap in r²SCAN is typically 20 to 30% too narrow, by our tests."], "caution": "Some of these results are doubtful; see the notes after them.", "structure": {"cell": {"a": 5.607, "b": 3.966, "c": 7.843, "beta": 110.81}, "sites": [["K", "4e", 0.2202, 0.2486, 0.4307], ["O", "4e", 0.2889, 0.7309, 0.1992], ["H", "4e", 0.4319, 0.6128, 0.733]], "relaxed_in": "r²SCAN", "starting_structure": "a measured one, of the deuterated compound, from the Crystallography Open Database", "slab": {"atoms": 36, "thickness_A": 22.0, "surface_cell": {"a": 3.97, "b": 5.61, "gamma": 90.0}}}, "values": {"surface_energy_J_per_m2": 0.32, "ionisation_energy_eV": 4.62, "electron_affinity_eV": 0.06, "ionisation_energy_hse06_eV": 5.41, "electron_affinity_hse06_eV": -0.19, "gap_at_face_eV": 3.75, "filled_surface_states_above_valence_top_eV": 0.1, "empty_surface_states_below_conduction_bottom_eV": 0.71, "tensile_surface_stress_averaged_over_directions_N_per_m": 0.3, "outer_atoms_move_out_from_slab_middle_A": {"H": 0.37}}, "ground_state": {"method": "r²SCAN", "program": "dft", "energy_above_hull_meV_per_atom": 0, "magnetic_order": "none"}, "notes_on_the_results": {"notes": ["The lowest of the face's empty states lies only 0.77 eV under the vacuum level, and so may reach well outside the face.", "The cut breaks 18.0 K–O (2.76 to 2.86 Å) bonds per nm², besides 9.0 K–O (3.21 Å) contacts and 9.0 H···O (2.00 Å) hydrogen bonds, for the two new faces together."]}, "run_times": {"this_property": ["The learned potential PET-OMat, first guess at the structure, which DFT may not use (12 atoms): 13 s on 4 vCPUs (AMD EPYC).", "The learned potential PET-OMat, screening and relaxations of candidate slabs, 3 runs (at most 128 atoms): from 84 s (1 face) to 6.4 min (15 faces) on 16 vCPUs (AMD EPYC), summing to 9.4 min.", "r²SCAN relaxation in a fixed cell, 6 runs (cell with vacuum): from 9 s (24 atoms, 15 k-points, 5 steps) to 20 s (48 atoms, 6 k-points, 5 steps) on 16 vCPUs (AMD EPYC), summing to 87 s.", "r²SCAN single point, 7 runs: from 7 s (12 atoms, 90 k-points) to 21 s (24 atoms, 24 k-points, cell with vacuum) on 4 vCPUs (AMD EPYC), summing to 97 s.", "r²SCAN single point, 5 runs (cell with vacuum): from 8 s (48 atoms, 4 k-points) to 19 s (72 atoms, 9 k-points) on 16 vCPUs (AMD EPYC), summing to 63 s.", "r²SCAN single point with band energies, 3 runs (cell with vacuum): from 26 s (36 atoms, 18 k-points, bands at 26 k-points) to 39 s (36 atoms, 24 k-points, bands at 33 k-points) on 16 vCPUs (AMD EPYC), summing to 1.7 min.", "r²SCAN single point with band energies, 2 runs (12 atoms, bands at 1 k-point): 5 s (36 k-points) and 5 s (50 k-points) on 4 vCPUs (AMD EPYC).", "HSE06 single point with band energies (12 atoms, 36 k-points, bands at 1 k-point): 8 s on 16 vCPUs (AMD EPYC).", "HSE06 single point, 3 runs (cell with vacuum): from 21 s (24 atoms, 8 k-points) to 40 s (48 atoms, 4 k-points) on 16 vCPUs (AMD EPYC), summing to 91 s.", "Together these used 4.2 vCPU-hours.", "These runs were for 3 cuts of its faces together."]}}